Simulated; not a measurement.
{"formula": "CsRu(SO4)2", "space_group": "C2/m", "property": "electric field gradients and quadrupole couplings", "method": {"name": "r²SCAN", "program": "dft", "known_error": "In our tests on 74 crystals, none a known magnet or with a U, 83 quadrupole couplings lay typically 10% from the measured ones, but small ones can be far off, and in four salts with nearly degenerate d orbitals Fe's Mössbauer splittings were mostly 1.6 to 3 times too large."}, "notes": ["The gradients are for atoms at rest. Vzz is the tensor's principal value of largest size. A coupling is the size of eQVzz/h, for the isotope's tabulated quadrupole moment Q (Stone, IAEA, INDC(NDS)-0833, 2021). A site's number counts its element's sites in the structure's order.", "The gradients are those of the magnetic state, whose order, uneven filling of the orbitals or slight distortion can give a site a gradient or an asymmetry that the structure's symmetry forbids. Where it makes a site's atoms differ, the largest is given. An NQR line leaves out the hyperfine field of that order, which would split it.", "The remaining notes are on the crystal's structure and ground state.", "r²SCAN can choose the wrong magnetic order, or give one to a crystal that really has none."], "caution": "The crystal's structure or ground state is in some doubt; see the notes after the results.", "structure": {"cell": {"a": 8.177, "b": 5.218, "c": 8.652, "beta": 96.27}, "sites": [["Cs", "2a", 0, 0, 0], ["Ru", "2c", 0, 0, 0.5], ["S", "4i", 0.38, 0, 0.6783], ["O", "4i", 0.2536, 0, 0.5442], ["O", "4i", 0.3205, 0, 0.8299], ["O", "8j", 0.0098, 0.2696, 0.3318]], "relaxed_in": "r²SCAN", "starting_structure": "a calculated one from the Open Quantum Materials Database"}, "values": {"sites": {"Cs": {"Vzz_1e21_V_per_m2": -7.5, "asymmetry": 0.62, "isotope": "133Cs", "quadrupole_coupling_size_MHz": 0.622, "highest_NQR_line_MHz": 0.128}, "Ru": {"Vzz_1e21_V_per_m2": -16.7, "asymmetry": 0.62, "isotope": "101Ru", "quadrupole_coupling_size_MHz": 186, "highest_NQR_line_MHz": 52.3}, "S": {"Vzz_1e21_V_per_m2": -2.44, "asymmetry": 0.1, "isotope": "33S", "quadrupole_coupling_size_MHz": 4.1, "highest_NQR_line_MHz": 2.05}, "O1": {"Vzz_1e21_V_per_m2": 15.0, "asymmetry": 0.35, "Vzz_axis": "towards a neighbouring S", "isotope": "17O", "quadrupole_coupling_size_MHz": 9.31, "highest_NQR_line_MHz": 2.73}, "O2": {"Vzz_1e21_V_per_m2": 12.7, "asymmetry": 0.06, "Vzz_axis": "towards a neighbouring S", "isotope": "17O", "quadrupole_coupling_size_MHz": 7.89, "highest_NQR_line_MHz": 2.36}, "O3": {"Vzz_1e21_V_per_m2": 14.6, "asymmetry": 0.29, "Vzz_axis": "towards a neighbouring S", "isotope": "17O", "quadrupole_coupling_size_MHz": 9.04, "highest_NQR_line_MHz": 2.67}}}, "ground_state": {"method": "r²SCAN", "program": "dft", "energy_above_hull_meV_per_atom": 0, "magnetic_order": "antiferromagnetic"}, "notes_on_the_results": {"notes": ["By Löwdin's projections, O1's p orbital along the axis of Vzz holds 1.43 electrons, and the two across it 1.78 each on average; O2's p orbital along the axis of Vzz holds 1.44 electrons, and the two across it 1.75 each on average; O3's p orbital along the axis of Vzz holds 1.42 electrons, and the two across it 1.77 each on average. These counts move charge from anions to cations, so they compare only between sites with like neighbours, and to about 0.03 electron. In our tests such counts followed large changes of a gradient, but not always those of about 10%.", "The remaining notes are on the crystal's structure and ground state.", "Without a U, the gap in r²SCAN of a compound with moments on an open d shell can be several times too narrow.", "The ground state leaves out spin–orbit coupling, which is strong on Ru, and can change or remove the moments, and with them the order and any gap."]}, "run_times": {"this_property": ["r²SCAN single point with electric field gradients (24 atoms, 128 k-points, spin-polarised): 37 s on 16 vCPUs (AMD EPYC).", "r²SCAN single point (24 atoms, 128 k-points, spin-polarised): 35 s on 16 vCPUs (AMD EPYC).", "Together these used 19 vCPU-minutes."]}}